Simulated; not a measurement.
{"formula": "Ba4Sn2F", "space_group": "I4/mmm", "property": "electric field gradients and quadrupole couplings", "method": {"name": "r²SCAN", "program": "dft", "known_error": "In our tests on 74 crystals, 83 quadrupole couplings of various elements lay typically 10% from the measured ones, and within 25% four times in five, though small ones can be far off."}, "notes": ["The gradients are for atoms at rest. Vzz is the tensor's principal value of largest size. A coupling is the size of eQVzz/h, for the isotope's tabulated quadrupole moment Q (Stone, IAEA, INDC(NDS)-0833, 2021). A site's number counts its element's sites in the structure's order.", "Spin–orbit coupling is left out, which can move the gradients at and beside Sn. In our tests it moved some heavy elements' by next to nothing, and Bi's in Bi₂Se₃ by over half."], "caution": "Some of these results are doubtful; see the notes after them.", "structure": {"cell": {"a": 5.35, "c": 18.894}, "sites": [["Ba", "4c", 0, 0.5, 0], ["Ba", "4e", 0, 0, 0.1824], ["Sn", "4e", 0, 0, 0.3694], ["F", "2a", 0, 0, 0]], "relaxed_in": "r²SCAN", "starting_structure": "a calculated one from the Alexandria database"}, "values": {"sites": {"Ba1": {"Vzz_1e21_V_per_m2": 4.0, "asymmetry": 0.79, "Vzz_axis": "at right angles to c (towards a neighbouring F)", "isotope": "137Ba", "quadrupole_coupling_size_MHz": 22.8, "highest_NQR_line_MHz": 12.5}, "Ba2": {"Vzz_1e21_V_per_m2": 6.56, "asymmetry": 0.0, "Vzz_axis": "along c (along its bonds to F and Sn)", "isotope": "137Ba", "quadrupole_coupling_size_MHz": 37.4, "highest_NQR_line_MHz": 18.7}, "Sn": {"Vzz_1e21_V_per_m2": -2.69, "asymmetry": 0.0}, "F": {"Vzz_1e21_V_per_m2": 0.61, "asymmetry": 0.0}}}, "ground_state": {"method": "r²SCAN", "program": "dft", "energy_above_hull_meV_per_atom": 83, "magnetic_order": "none"}, "notes_on_the_results": {"notes": ["At Sn and F, a coarser mesh of k-points may change the gradient by up to a quarter, or by 0.04 × 10²¹ V/m² where it is small."]}, "run_times": {"this_property": ["r²SCAN single point with electric field gradients (7 atoms, 1,728 k-points): 15 s on 16 vCPUs (AMD EPYC).", "r²SCAN single point with electric field gradients (7 atoms, 800 k-points): 22 s on 4 vCPUs (AMD EPYC).", "Together these used 5.5 vCPU-minutes."]}}